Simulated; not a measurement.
{"formula": "CaMnFeP2", "space_group": "I-4m2", "property": "surface energy and work function", "of": {"face": "(1 0 1)", "terminations": ["Mn, with P at 0.42 Å beneath it as cut", "Ca, with Fe at 0.91 Å beneath it as cut"]}, "method": {"name": "r²SCAN on a slab", "program": "dft", "known_error": "In our r²SCAN tests on four faces of Fe and Ni, work functions were 0.25 to 1.0 eV too low, and Fe's mean surface energy matched measurement; other magnets' are untested."}, "notes": ["The slab was started in the crystal's magnetic order, and no other was tried at the face.", "The surface stress is rough: in our test on one face of a metal, it went from 0.8 to 1.9 N/m with the mesh and the thickness.", "The moments are sizes, for each element's outermost atoms, however deep those lie. Each is within a sphere whose radius is about 0.4 of its atom's shortest bond, so a change in that bond at the face changes the value by that alone.", "The cut breaks 17.5 Ca–P (3.13 Å), 8.7 Mn–Fe (2.74 Å), 4.4 Fe–P (2.32 Å) and 4.4 Mn–P (2.32 Å) bonds per nm², for the two new faces together.", "The slab's two sides differ, so its energy and stress are their means, and any pair of numbers is in the order of the terminations.", "The slab is bare and stoichiometric. A learned potential (PET-OMat) chose its cut and starting positions, from which r²SCAN relaxed it, with its middle held. A reconstruction may have been missed, and no other thickness was tried.", "The remaining notes are on the crystal's structure and ground state.", "r²SCAN puts the magnetic metals Cr, Fe and Co too low in energy beside many of their compounds, so one that has been made can seem unstable, most of all where that element is among its competing phases.", "r²SCAN can give a metal moments that are too large, or that the real one lacks, and can choose the wrong order."], "caution": "The crystal's structure or ground state is in some doubt; see the notes after the results.", "values": {"mean_surface_energy_J_per_m2": 1.2, "work_function_eV": [3.82, 2.56], "mean_tensile_surface_stress_averaged_over_directions_N_per_m": -0.5, "outer_atoms_move_out_from_slab_middle_A": [{"Mn": -0.03}, {"Ca": -0.32}], "moment_within_spheres_of_topmost_atoms_μB": [{"Mn": 3.59, "Fe": 2.63}, {"Mn": 3.48, "Fe": 2.42}], "their_moment_within_spheres_in_the_crystal_μB": [{"Mn": 3.17, "Fe": 2.31}, {"Mn": 3.17, "Fe": 2.31}]}, "structure": {"cell": {"a": 3.873, "c": 11.173}, "sites": [["Ca", "2a", 0, 0, 0], ["Mn", "2c", 0, 0.5, 0.25], ["Fe", "2d", 0, 0.5, 0.75], ["P", "4e", 0, 0, 0.3636]], "relaxed_in": "r²SCAN", "starting_structure": "a calculated one from the Open Quantum Materials Database", "slab": {"atoms": 15, "thickness_A": 11.0, "surface_cell": {"a": 3.87, "b": 6.22, "gamma": 108.1}}}, "ground_state": {"method": "r²SCAN", "program": "dft", "energy_above_hull_meV_per_atom": 84, "magnetic_order": "ferrimagnetic", "kind_of_order_is_decided_in_this_method": false}, "notes_on_the_results": {"notes": ["Another cut of this face gives 1.02 J/m², as the mean of its two sides.", "The remaining notes are on the crystal's structure and ground state.", "The magnetic order is undecided, since the lowest states are too close to rank with confidence."]}, "run_times": {"this_property": ["The learned potential PET-OMat, first guess at the structure, which DFT may not use (5 atoms): 12 s on 4 vCPUs (AMD EPYC).", "The learned potential PET-OMat, screening and relaxations of candidate slabs, 3 runs (at most 96 atoms): from 36 s (1 face) to 2.1 min (12 faces) on 16 vCPUs, summing to 3.4 min.", "r²SCAN relaxation in a fixed cell, 5 runs (spin-polarised, cell with vacuum): from 71 s (30 atoms, 49 k-points, 5 steps) to 2.9 min (25 atoms, 50 k-points, 5 steps) on 16 vCPUs, summing to 8.2 min.", "r²SCAN single point, 7 runs (spin-polarised): from 57 s (5 atoms, 3,528 k-points) to 2.5 min (25 atoms, 98 k-points, cell with vacuum) on 16 vCPUs, summing to 11 min.", "r²SCAN single point, 2 runs (5 atoms, spin-polarised): 49 s (2,352 k-points) and 90 s (2,450 k-points) on 4 vCPUs (AMD EPYC).", "Together these used 6.1 vCPU-hours.", "These runs were for 5 cuts of its faces together."]}}